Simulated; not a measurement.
{"formula": "LaZnBiO", "space_group": "P4/nmm", "property": "lattice thermal conductivity", "of": {"temperature_K": 600}, "method": {"name": "the phonons' Boltzmann equation by relaxation times, with three-phonon and isotope scattering, and wave-like tunnelling between branches, on forces from r²SCAN", "program": "The DFT code and phono3py 4.13, with our own scripts for the force constants", "known_error": "In our tests near 300 K, some in PBEsol, crystals that were too anharmonic for this method or had imaginary modes came out at 0.3 to 4 times the measured value."}, "notes": ["The crystal is taken as perfectly ordered, and any mixing of its elements on one kind of site, as in a solid solution, would usually lower the conductivity, and greatly if their masses differ widely.", "Wavevectors q are in the reciprocal axes of the conventional cell.", "The vibrations are calculated without spin–orbit coupling, which can shift them with such heavy atoms.", "The remaining notes are on the crystal's structure and ground state.", "Without spin–orbit coupling, the gap in r²SCAN of a compound of Pb, Bi or Po can be far wider than the real one, as it is in PbTe and Bi₂Te₃.", "With spin–orbit coupling a gap in r²SCAN is usually too narrow, so it needn't be nearer the real one than the gap without."], "caution": "Some of these results are doubtful; see the notes after them.", "values": {"conductivity_W_per_m_K": null}, "structure": {"origin_choice": 2, "cell": {"a": 4.274, "c": 9.781}, "sites": [["La", "2c", 0.25, 0.25, 0.3839], ["Zn", "2a", 0.75, 0.25, 0], ["Bi", "2c", 0.25, 0.25, 0.8168], ["O", "2b", 0.75, 0.25, 0.5]], "relaxed_in": "r²SCAN", "starting_structure": "a calculated one from the Alexandria database"}, "ground_state": {"method": "r²SCAN", "program": "dft", "energy_above_hull_meV_per_atom": 7, "magnetic_order": "none"}, "notes_on_the_results": {"notes": ["The conductivity isn't settled, since the fitted force constants give imaginary phonons, among them one of 4i cm⁻¹ at q = (0, 0, 1/3) (in the Brillouin zone of P4/nmm), moving the atoms mostly perpendicular to c, with 50% of its kinetic energy on Bi, 35% on La and 11% on Zn, which may be the fit's error or a real instability.", "With the imaginary modes simply left out, phono3py gives 1.4 W/(m K) at 600 K, as a mean over directions, with principal values from 0.53 to 1.9. That is by relaxation times and tunnelling, and without four-phonon scattering. It may be far off, and counts as no value. In our test in DFT, five real crystals with modes of up to 110i cm⁻¹ came out at 0.3 to 1.9 times their measured conductivities.", "Its harmonic spectrum, by frozen waves, leaves it unsettled whether any mode is imaginary. The lowest came out at 4i cm⁻¹ at Z."]}, "run_times": {"this_property": ["Drawing of randomly displaced supercells: 1 s on 4 vCPUs (AMD EPYC).", "r²SCAN single point, 94 runs: from 12 s (24 atoms, 36 k-points) to 63 s (40 atoms, 4×4×4 k-mesh) on 16 vCPUs, summing to 39 min.", "phono3py, harmonic phonons, after a fit of force constants to given forces (8 atoms, 1,183 q-points): 8 s on 16 vCPUs (AMD EPYC).", "phono3py, phonon Boltzmann transport by relaxation times with three-phonon scattering, after a fit of force constants to given forces (8 atoms, 1,183 q-points): 49 s on 16 vCPUs (AMD EPYC).", "Together these used 11 vCPU-hours."]}}